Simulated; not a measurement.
{"series": "Quadrupole couplings: single H atoms in oxygen vacancies in amorphous Ga₂O₃", "what_changes": "the site", "about": "These values are gathered from the members' own records, and the series may have further members that aren't given here. A pair of members is compared in the methods that have both. The methods disagree on it if two put it in opposite orders, each by more than any stated margin, and it's otherwise too close to tell if one is within that margin. Signs are counted likewise. A percentage is null where the mean size is within the margin. Agreement between methods doesn't show that they're right.", "quantities": [{"quantity": "the size of ⁷¹Ga's C_Q at the nearest metal to an H on metal at charge −1 (with two electrons trapped on metals), in MHz", "methods_and_checks": ["Plane-wave PAW DFT in VASP 6.6.1, with the potentials In_d, Ga_d_GW, Zn, O and H, at 450 eV, in a periodic amorphous cell of about 72 metal atoms, made self-consistent at the one k-point (¼, ¼, ¼). Each run begins with a rough one in PBEsol, which in a charged cell gives a BRMIX warning, as it starts from neutral atoms. Every run is a single point at a structure that r²SCAN relaxed in our DFT code, in a cell that a learned potential had quenched. A defect's structure is a minimum from a search about one site. It needn't be the lowest there, nor its charge the stable one. The cell has one defect for about 100 O, and a uniform background cancels any charge. Its O are matched to the perfect film's by the least movement, which also names any vacant site, and a distance from the defect is from the nearest of that site and its H. r²SCAN and LAK are meta-GGAs, and HSE06 is a screened hybrid. A quadrupole coupling, as NMR sees it, is C_Q = eQV_zz/h, where V_zz is the largest principal value in size of the electric field gradient at the nucleus, with the atoms at rest and no spin. η is that tensor's asymmetry, from 0 to 1, and near 1 the sign of C_Q means little. Q is 2.85783 for ²H, −25.58 for ¹⁷O, 772 for ¹¹⁵In, 107 for ⁷¹Ga and 122 for ⁶⁷Zn, in mb (Pyykkö, Mol. Phys. 116, 1328, 2018), the last good to 8%. The cores are frozen, so their polarisation is left out. The atoms described are any H, any hydroxyl's O, the nearest metal to any H on metal and, where electrons are trapped, the nearby metal or pair of metals whose spheres gain most s electrons in r²SCAN. Beside an H, those must also match the metals that hold the electrons in our DFT code. If that leaves no O or no metal, the most changed one is added, which is that within 4 Å whose 1s level the defect moves most, up or down. In, Ga and Zn count as bonded to O within 2.65, 2.35 and 2.5 Å, and to H within 2.45, 2.2 and 2.25, and H to O within 1.3. Against PySCF's r²SCAN with all electrons in 11 small molecules, the gradients at In, Ga and Zn were on average 10 to 12% too small with the usual potentials, and 2 to 4% with semicore ones, which free the next s and p shells. With either they were about 4% too small at O, and 3% too large at H. In four cells of amorphous InGaZnO₄, semicore potentials raised In's by 10%, Ga's by 9% and Zn's by 4%. No value here is corrected for that. In five defects' cells with the usual potentials, a cutoff of 600 eV or four k-points moved an element's in r²SCAN by under 1% on average. No larger cell was tried, and no second code has repeated a film. Against seven measured couplings of Zn, Ga and O in crystalline oxides and hydroxides, r²SCAN's median miss was 20%, which misses our bar of 15%, LAK's 20% and HSE06's 18%. r²SCAN's were 20 to 26% too small at three Ga, 43% at the one Zn, and up to 17% too large at three O. With semicore potentials, which we tried afterwards, its median miss was 18%. We found none at In or H, or in a film."], "members": [{"member": "cell 1, site 108, Ga 28 (4 O and 1 H)", "note": "Its form is of a sort that in HSE06 is almost never as stable as charge +1, except in Ga-rich films with no In.", "r²SCAN": 39.4, "LAK": 39.7, "HSE06": 40.3}, {"member": "cell 1, site 178, Ga 58 (3 O and 1 H)", "note": "Its form leaves a lasting rearrangement of the film. Its form is of a sort that in HSE06 is almost never as stable as charge +1, except in Ga-rich films with no In.", "r²SCAN": 22.2, "LAK": 22.2, "HSE06": 22.7}, {"member": "cell 1, site 80, Ga 45 (3 O and 1 H)", "note": "Its form is of a sort that in HSE06 is almost never as stable as charge +1, except in Ga-rich films with no In."}, {"member": "cell 2, site 148, Ga 19 (3 O and 1 H)", "note": "Its form lies over another that a wider search found at its site. Its form is of a sort that in HSE06 is almost never as stable as charge +1, except in Ga-rich films with no In.", "r²SCAN": 15.1, "LAK": 15.1, "HSE06": 15.4}, {"member": "cell 2, site 148, from a later search, Ga 14 (4 O and 1 H)", "note": "Its form lies over another that a wider search found at its site. Its form is of a sort that in HSE06 is almost never as stable as charge +1, except in Ga-rich films with no In. Its form relaxes to another structure in HSE06.", "r²SCAN": 39.2, "LAK": 39.3, "HSE06": 40.1}, {"member": "cell 2, site 154, Ga 46 (4 O and 1 H)", "note": "Its form lies over another that a wider search found at its site. Its form is of a sort that in HSE06 is almost never as stable as charge +1, except in Ga-rich films with no In.", "r²SCAN": 15.2, "LAK": 15.1, "HSE06": 15.8}, {"member": "cell 3, site 104, Ga 22 (4 O and 1 H)", "note": "Its form is of a sort that in HSE06 is almost never as stable as charge +1, except in Ga-rich films with no In.", "r²SCAN": 26.4, "LAK": 26.5, "HSE06": 27.0}, {"member": "cell 3, site 144, Ga 18 (4 O and 1 H)", "note": "Its form is of a sort that in HSE06 is almost never as stable as charge +1, except in Ga-rich films with no In.", "r²SCAN": 32.0, "LAK": 32.3, "HSE06": 32.8}, {"member": "cell 3, site 165, Ga 54 (4 O and 1 H)", "note": "Its form is of a sort that in HSE06 is almost never as stable as charge +1, except in Ga-rich films with no In.", "r²SCAN": 16.8, "LAK": 16.8, "HSE06": 16.9}, {"member": "cell 4, site 104, Ga 32 (4 O and 1 H)", "note": "Its form is of a sort that in HSE06 is almost never as stable as charge +1, except in Ga-rich films with no In.", "r²SCAN": 36.7, "LAK": 36.9, "HSE06": 37.6}, {"note": "Its form lies over another that a wider search found at its site. Its form is of a sort that in HSE06 is almost never as stable as charge +1, except in Ga-rich films with no In.", "r²SCAN": 16.0, "LAK": 16.1, "HSE06": 16.4}, {"member": "cell 4, site 93, from a later search, Ga 57 (4 O and 1 H)", "note": "Its form is of a sort that in HSE06 is almost never as stable as charge +1, except in Ga-rich films with no In.", "r²SCAN": 11.3, "LAK": 11.4, "HSE06": 11.8}, {"member": "cell 5, site 112, Ga 19 (3 O and 1 H)", "note": "Its form lies over another that a wider search found at its site. Its form is of a sort that in HSE06 is almost never as stable as charge +1, except in Ga-rich films with no In.", "r²SCAN": 23.6, "LAK": 23.3, "HSE06": 24.0}, {"note": "Its form lies over another that a wider search found at its site. Its form is of a sort that in HSE06 is almost never as stable as charge +1, except in Ga-rich films with no In.", "r²SCAN": 22.8, "LAK": 22.9, "HSE06": 23.4}, {"note": "Its form is of a sort that in HSE06 is almost never as stable as charge +1, except in Ga-rich films with no In.", "r²SCAN": 24.8, "LAK": 24.6, "HSE06": 25.3}, {"member": "cell 5, site 165, Ga 4 (4 O and 1 H)", "note": "Its form is of a sort that in HSE06 is almost never as stable as charge +1, except in Ga-rich films with no In.", "r²SCAN": 14.7, "LAK": 14.8, "HSE06": 15.6}, {"member": "cell 6, site 112, Ga 4 (3 O and 1 H)", "note": "Its form is of a sort that in HSE06 is almost never as stable as charge +1, except in Ga-rich films with no In.", "r²SCAN": 31.7, "LAK": 31.7, "HSE06": 32.5}, {"member": "cell 6, site 126, Ga 45 (4 O and 1 H)", "note": "Its form is of a sort that in HSE06 is almost never as stable as charge +1, except in Ga-rich films with no In.", "r²SCAN": 47.2, "LAK": 47.4, "HSE06": 48.8}, {"member": "cell 7, site 131, Ga 19 (5 O and 1 H)", "note": "Its form is of a sort that in HSE06 is almost never as stable as charge +1, except in Ga-rich films with no In.", "r²SCAN": 29.5, "LAK": 29.8, "HSE06": 30.3}, {"member": "cell 7, site 166, Ga 42 (4 O and 1 H)", "note": "Its form is of a sort that in HSE06 is almost never as stable as charge +1, except in Ga-rich films with no In.", "r²SCAN": 21.3, "LAK": 21.6, "HSE06": 22.0}, {"note": "Its form leaves a lasting rearrangement of the film. Its form is of a sort that in HSE06 is almost never as stable as charge +1, except in Ga-rich films with no In.", "r²SCAN": 27.3, "LAK": 27.5, "HSE06": 27.8}, {"member": "cell 8, site 129, Ga 38 (3 O and 1 H)", "note": "Its form leaves a lasting rearrangement of the film. Its form is of a sort that in HSE06 is almost never as stable as charge +1, except in Ga-rich films with no In.", "r²SCAN": 26.3, "LAK": 26.3, "HSE06": 26.8}, {"member": "cell 8, site 156, Ga 20 (4 O and 1 H)", "note": "Its form is of a sort that in HSE06 is almost never as stable as charge +1, except in Ga-rich films with no In.", "r²SCAN": 19.6, "LAK": 19.8, "HSE06": 20.0}, {"member": "cell 8, site 83, Ga 59 (4 O and 1 H)", "note": "Its form is of a sort that in HSE06 is almost never as stable as charge +1, except in Ga-rich films with no In.", "r²SCAN": 21.3, "LAK": 21.4}]}, {"quantity": "the size of ⁷¹Ga's C_Q at a metal with a share of the trapped electrons at charge −1 (with two electrons trapped on metals), in MHz", "methods_and_checks": ["Plane-wave PAW DFT in VASP 6.6.1, with the potentials In_d, Ga_d_GW, Zn, O and H, at 450 eV, in a periodic amorphous cell of about 72 metal atoms, made self-consistent at the one k-point (¼, ¼, ¼). Each run begins with a rough one in PBEsol, which in a charged cell gives a BRMIX warning, as it starts from neutral atoms. Every run is a single point at a structure that r²SCAN relaxed in our DFT code, in a cell that a learned potential had quenched. A defect's structure is a minimum from a search about one site. It needn't be the lowest there, nor its charge the stable one. The cell has one defect for about 100 O, and a uniform background cancels any charge. Its O are matched to the perfect film's by the least movement, which also names any vacant site, and a distance from the defect is from the nearest of that site and its H. r²SCAN and LAK are meta-GGAs, and HSE06 is a screened hybrid. A quadrupole coupling, as NMR sees it, is C_Q = eQV_zz/h, where V_zz is the largest principal value in size of the electric field gradient at the nucleus, with the atoms at rest and no spin. η is that tensor's asymmetry, from 0 to 1, and near 1 the sign of C_Q means little. Q is 2.85783 for ²H, −25.58 for ¹⁷O, 772 for ¹¹⁵In, 107 for ⁷¹Ga and 122 for ⁶⁷Zn, in mb (Pyykkö, Mol. Phys. 116, 1328, 2018), the last good to 8%. The cores are frozen, so their polarisation is left out. The atoms described are any H, any hydroxyl's O, the nearest metal to any H on metal and, where electrons are trapped, the nearby metal or pair of metals whose spheres gain most s electrons in r²SCAN. Beside an H, those must also match the metals that hold the electrons in our DFT code. If that leaves no O or no metal, the most changed one is added, which is that within 4 Å whose 1s level the defect moves most, up or down. In, Ga and Zn count as bonded to O within 2.65, 2.35 and 2.5 Å, and to H within 2.45, 2.2 and 2.25, and H to O within 1.3. Against PySCF's r²SCAN with all electrons in 11 small molecules, the gradients at In, Ga and Zn were on average 10 to 12% too small with the usual potentials, and 2 to 4% with semicore ones, which free the next s and p shells. With either they were about 4% too small at O, and 3% too large at H. In four cells of amorphous InGaZnO₄, semicore potentials raised In's by 10%, Ga's by 9% and Zn's by 4%. No value here is corrected for that. In five defects' cells with the usual potentials, a cutoff of 600 eV or four k-points moved an element's in r²SCAN by under 1% on average. No larger cell was tried, and no second code has repeated a film. Against seven measured couplings of Zn, Ga and O in crystalline oxides and hydroxides, r²SCAN's median miss was 20%, which misses our bar of 15%, LAK's 20% and HSE06's 18%. r²SCAN's were 20 to 26% too small at three Ga, 43% at the one Zn, and up to 17% too large at three O. With semicore potentials, which we tried afterwards, its median miss was 18%. We found none at In or H, or in a film."], "members": [{"member": "cell 1, site 108, Ga 55 (3 O)", "note": "Its form is of a sort that in HSE06 is almost never as stable as charge +1, except in Ga-rich films with no In.", "r²SCAN": 26.6, "LAK": 28.2, "HSE06": 27.5}, {"member": "cell 1, site 108, Ga 56 (3 O)", "note": "Its form is of a sort that in HSE06 is almost never as stable as charge +1, except in Ga-rich films with no In.", "r²SCAN": 15.6, "LAK": 17.1, "HSE06": 16.4}, {"member": "cell 1, site 178, Ga 31 (3 O)", "note": "Its form leaves a lasting rearrangement of the film. Its form is of a sort that in HSE06 is almost never as stable as charge +1, except in Ga-rich films with no In.", "r²SCAN": 22.8, "LAK": 23.4, "HSE06": 23.6}, {"member": "cell 1, site 178, Ga 6 (3 O and 1 H)", "note": "Its form leaves a lasting rearrangement of the film. Its form is of a sort that in HSE06 is almost never as stable as charge +1, except in Ga-rich films with no In.", "r²SCAN": 39.0, "LAK": 40.5, "HSE06": 40.7}, {"member": "cell 1, site 80, Ga 18 (3 O)", "note": "Its form is of a sort that in HSE06 is almost never as stable as charge +1, except in Ga-rich films with no In.", "r²SCAN": 31.5, "LAK": 32.8, "HSE06": 33.0}, {"member": "cell 1, site 80, Ga 57 (3 O)", "note": "Its form is of a sort that in HSE06 is almost never as stable as charge +1, except in Ga-rich films with no In.", "r²SCAN": 17.0, "LAK": 18.4, "HSE06": 17.9}, {"note": "Its form is of a sort that in HSE06 is almost never as stable as charge +1, except in Ga-rich films with no In."}, {"note": "Its form is of a sort that in HSE06 is almost never as stable as charge +1, except in Ga-rich films with no In."}, {"member": "cell 2, site 148, Ga 35 (3 O)", "note": "Its form lies over another that a wider search found at its site. Its form is of a sort that in HSE06 is almost never as stable as charge +1, except in Ga-rich films with no In.", "r²SCAN": 33.3, "LAK": 34.7, "HSE06": 34.6}, {"member": "cell 2, site 148, from a later search, Ga 19 (4 O)", "note": "Its form lies over another that a wider search found at its site. Its form is of a sort that in HSE06 is almost never as stable as charge +1, except in Ga-rich films with no In. Its form relaxes to another structure in HSE06.", "r²SCAN": 20.7, "LAK": 22.4, "HSE06": 21.6}, {"member": "cell 2, site 148, from a later search, Ga 39 (3 O)", "note": "Its form lies over another that a wider search found at its site. Its form is of a sort that in HSE06 is almost never as stable as charge +1, except in Ga-rich films with no In. Its form relaxes to another structure in HSE06.", "r²SCAN": 27.8, "LAK": 28.9, "HSE06": 28.7}, {"member": "cell 2, site 154, Ga 35 (3 O)", "note": "Its form lies over another that a wider search found at its site. Its form is of a sort that in HSE06 is almost never as stable as charge +1, except in Ga-rich films with no In.", "r²SCAN": 30.0, "LAK": 31.5, "HSE06": 31.4}, {"member": "cell 3, site 104, Ga 24 (3 O)", "note": "Its form is of a sort that in HSE06 is almost never as stable as charge +1, except in Ga-rich films with no In.", "r²SCAN": 18.9, "LAK": 20.1, "HSE06": 20.0}, {"member": "cell 3, site 104, Ga 7 (4 O)", "note": "Its form is of a sort that in HSE06 is almost never as stable as charge +1, except in Ga-rich films with no In.", "r²SCAN": 29.4, "LAK": 31.1, "HSE06": 31.0}, {"member": "cell 3, site 144, Ga 41 (3 O)", "note": "Its form is of a sort that in HSE06 is almost never as stable as charge +1, except in Ga-rich films with no In.", "r²SCAN": 16.3, "LAK": 16.9, "HSE06": 16.7}, {"member": "cell 3, site 144, Ga 58 (3 O)", "note": "Its form is of a sort that in HSE06 is almost never as stable as charge +1, except in Ga-rich films with no In.", "r²SCAN": 29.7, "LAK": 31.3, "HSE06": 31.1}, {"member": "cell 3, site 165, Ga 4 (3 O)", "note": "Its form is of a sort that in HSE06 is almost never as stable as charge +1, except in Ga-rich films with no In.", "r²SCAN": 28.0, "LAK": 28.7, "HSE06": 29.0}, {"member": "cell 3, site 165, Ga 40 (3 O)", "note": "Its form is of a sort that in HSE06 is almost never as stable as charge +1, except in Ga-rich films with no In.", "r²SCAN": 26.3, "LAK": 27.7, "HSE06": 27.5}, {"member": "cell 4, site 104, Ga 26 (3 O)", "note": "Its form is of a sort that in HSE06 is almost never as stable as charge +1, except in Ga-rich films with no In.", "r²SCAN": 28.6, "LAK": 30.4, "HSE06": 29.7}, {"member": "cell 4, site 104, Ga 65 (3 O)", "note": "Its form is of a sort that in HSE06 is almost never as stable as charge +1, except in Ga-rich films with no In.", "r²SCAN": 29.0, "LAK": 30.5, "HSE06": 30.0}, {"note": "Its form lies over another that a wider search found at its site. Its form is of a sort that in HSE06 is almost never as stable as charge +1, except in Ga-rich films with no In.", "r²SCAN": 28.2, "LAK": 29.0, "HSE06": 28.9}, {"note": "Its form lies over another that a wider search found at its site. Its form is of a sort that in HSE06 is almost never as stable as charge +1, except in Ga-rich films with no In.", "r²SCAN": 24.9, "LAK": 25.7, "HSE06": 25.7}, {"member": "cell 4, site 93, Ga 41 (2 O and 1 H)", "note": "Its form lies over another that a wider search found at its site. Its form is of a sort that in HSE06 is almost never as stable as charge +1, except in Ga-rich films with no In.", "r²SCAN": 20.6, "LAK": 22.3}, {"member": "cell 4, site 93, Ga 42 (3 O)", "note": "Its form lies over another that a wider search found at its site. Its form is of a sort that in HSE06 is almost never as stable as charge +1, except in Ga-rich films with no In.", "r²SCAN": 20.8, "LAK": 21.6, "HSE06": 21.6}, {"member": "cell 4, site 93, from a later search, Ga 31 (4 O)", "note": "Its form is of a sort that in HSE06 is almost never as stable as charge +1, except in Ga-rich films with no In.", "r²SCAN": 19.9, "LAK": 21.1, "HSE06": 20.8}, {"member": "cell 4, site 93, from a later search, Ga 41 (3 O)", "note": "Its form is of a sort that in HSE06 is almost never as stable as charge +1, except in Ga-rich films with no In.", "r²SCAN": 31.8, "LAK": 33.1, "HSE06": 33.5}, {"member": "cell 5, site 112, Ga 11 (3 O)", "note": "Its form lies over another that a wider search found at its site. Its form is of a sort that in HSE06 is almost never as stable as charge +1, except in Ga-rich films with no In.", "r²SCAN": 32.7, "LAK": 34.3, "HSE06": 33.8}, {"member": "cell 5, site 112, Ga 23 (3 O)", "note": "Its form lies over another that a wider search found at its site. Its form is of a sort that in HSE06 is almost never as stable as charge +1, except in Ga-rich films with no In.", "r²SCAN": 26.5, "LAK": 27.9, "HSE06": 27.8}, {"note": "Its form lies over another that a wider search found at its site. Its form is of a sort that in HSE06 is almost never as stable as charge +1, except in Ga-rich films with no In.", "r²SCAN": 23.2, "LAK": 24.8, "HSE06": 24.4}, {"note": "Its form lies over another that a wider search found at its site. Its form is of a sort that in HSE06 is almost never as stable as charge +1, except in Ga-rich films with no In.", "r²SCAN": 16.8, "LAK": 18.3, "HSE06": 17.6}, {"note": "Its form is of a sort that in HSE06 is almost never as stable as charge +1, except in Ga-rich films with no In.", "r²SCAN": 24.2, "LAK": 25.7, "HSE06": 25.1}, {"note": "Its form is of a sort that in HSE06 is almost never as stable as charge +1, except in Ga-rich films with no In.", "r²SCAN": 12.7, "LAK": 13.1, "HSE06": 12.9}, {"member": "cell 5, site 165, Ga 42 (4 O)", "note": "Its form is of a sort that in HSE06 is almost never as stable as charge +1, except in Ga-rich films with no In.", "r²SCAN": 35.4, "LAK": 37.1, "HSE06": 37.2}, {"member": "cell 5, site 165, Ga 59 (4 O)", "note": "Its form is of a sort that in HSE06 is almost never as stable as charge +1, except in Ga-rich films with no In.", "LAK": 17.0, "HSE06": 16.7}, {"member": "cell 6, site 112, Ga 10 (3 O)", "note": "Its form is of a sort that in HSE06 is almost never as stable as charge +1, except in Ga-rich films with no In.", "r²SCAN": 32.1, "LAK": 33.6, "HSE06": 33.4}, {"member": "cell 6, site 112, Ga 16 (4 O)", "note": "Its form is of a sort that in HSE06 is almost never as stable as charge +1, except in Ga-rich films with no In.", "r²SCAN": 26.0, "LAK": 26.8, "HSE06": 26.6}, {"member": "cell 6, site 126, Ga 49 (3 O and 1 H)", "note": "Its form is of a sort that in HSE06 is almost never as stable as charge +1, except in Ga-rich films with no In.", "r²SCAN": 26.5, "LAK": 28.3, "HSE06": 28.0}, {"member": "cell 6, site 126, Ga 52 (3 O)", "note": "Its form is of a sort that in HSE06 is almost never as stable as charge +1, except in Ga-rich films with no In.", "r²SCAN": 11.5, "LAK": 11.8, "HSE06": 11.8}, {"member": "cell 6, site 144, Ga 17 (2 O and 1 H)", "note": "Its form leaves a lasting rearrangement of the film. Its form is of a sort that in HSE06 is almost never as stable as charge +1, except in Ga-rich films with no In.", "r²SCAN": 27.3, "LAK": 27.8, "HSE06": 27.9}, {"member": "cell 6, site 144, Ga 8 (3 O)", "note": "Its form leaves a lasting rearrangement of the film. Its form is of a sort that in HSE06 is almost never as stable as charge +1, except in Ga-rich films with no In.", "r²SCAN": 40.6, "LAK": 41.2, "HSE06": 41.5}, {"member": "cell 7, site 131, Ga 39 (3 O and 1 H)", "note": "Its form is of a sort that in HSE06 is almost never as stable as charge +1, except in Ga-rich films with no In.", "r²SCAN": 22.4, "LAK": 24.0, "HSE06": 23.5}, {"member": "cell 7, site 131, Ga 4 (3 O)", "note": "Its form is of a sort that in HSE06 is almost never as stable as charge +1, except in Ga-rich films with no In.", "r²SCAN": 26.4, "LAK": 28.2, "HSE06": 27.5}, {"member": "cell 7, site 166, Ga 64 (3 O)", "note": "Its form is of a sort that in HSE06 is almost never as stable as charge +1, except in Ga-rich films with no In.", "r²SCAN": 23.7, "LAK": 25.1, "HSE06": 24.5}, {"member": "cell 7, site 166, Ga 7 (3 O)", "note": "Its form is of a sort that in HSE06 is almost never as stable as charge +1, except in Ga-rich films with no In.", "r²SCAN": 24.5, "LAK": 26.0, "HSE06": 25.7}, {"note": "Its form leaves a lasting rearrangement of the film. Its form is of a sort that in HSE06 is almost never as stable as charge +1, except in Ga-rich films with no In.", "r²SCAN": 24.9, "LAK": 26.5, "HSE06": 26.0}, {"note": "Its form leaves a lasting rearrangement of the film. Its form is of a sort that in HSE06 is almost never as stable as charge +1, except in Ga-rich films with no In.", "r²SCAN": 33.7, "LAK": 35.2, "HSE06": 35.1}, {"member": "cell 8, site 129, Ga 16 (3 O)", "note": "Its form leaves a lasting rearrangement of the film. Its form is of a sort that in HSE06 is almost never as stable as charge +1, except in Ga-rich films with no In.", "r²SCAN": 26.8, "LAK": 28.3, "HSE06": 27.8}, {"member": "cell 8, site 129, Ga 32 (3 O)", "note": "Its form leaves a lasting rearrangement of the film. Its form is of a sort that in HSE06 is almost never as stable as charge +1, except in Ga-rich films with no In.", "r²SCAN": 27.0, "LAK": 28.2, "HSE06": 28.0}, {"member": "cell 8, site 156, Ga 14 (4 O)", "note": "Its form is of a sort that in HSE06 is almost never as stable as charge +1, except in Ga-rich films with no In.", "r²SCAN": 26.4, "LAK": 27.1, "HSE06": 27.2}, {"member": "cell 8, site 156, Ga 21 (3 O)", "note": "Its form is of a sort that in HSE06 is almost never as stable as charge +1, except in Ga-rich films with no In.", "r²SCAN": 18.2, "LAK": 19.6, "HSE06": 19.5}, {"member": "cell 8, site 83, Ga 10 (3 O)", "note": "Its form is of a sort that in HSE06 is almost never as stable as charge +1, except in Ga-rich films with no In.", "r²SCAN": 18.5, "LAK": 19.5, "HSE06": 19.1}, {"member": "cell 8, site 83, Ga 55 (3 O)", "note": "Its form is of a sort that in HSE06 is almost never as stable as charge +1, except in Ga-rich films with no In.", "r²SCAN": 33.3, "LAK": 34.1, "HSE06": 34.2}]}, {"quantity": "the size of ⁷¹Ga's C_Q at the nearest metal to an H on metal at charge +1, in MHz", "methods_and_checks": ["Plane-wave PAW DFT in VASP 6.6.1, with the potentials In_d, Ga_d_GW, Zn, O and H, at 450 eV, in a periodic amorphous cell of about 72 metal atoms, made self-consistent at the one k-point (¼, ¼, ¼). Each run begins with a rough one in PBEsol, which in a charged cell gives a BRMIX warning, as it starts from neutral atoms. Every run is a single point at a structure that r²SCAN relaxed in our DFT code, in a cell that a learned potential had quenched. A defect's structure is a minimum from a search about one site. It needn't be the lowest there, nor its charge the stable one. The cell has one defect for about 100 O, and a uniform background cancels any charge. Its O are matched to the perfect film's by the least movement, which also names any vacant site, and a distance from the defect is from the nearest of that site and its H. r²SCAN and LAK are meta-GGAs, and HSE06 is a screened hybrid. A quadrupole coupling, as NMR sees it, is C_Q = eQV_zz/h, where V_zz is the largest principal value in size of the electric field gradient at the nucleus, with the atoms at rest and no spin. η is that tensor's asymmetry, from 0 to 1, and near 1 the sign of C_Q means little. Q is 2.85783 for ²H, −25.58 for ¹⁷O, 772 for ¹¹⁵In, 107 for ⁷¹Ga and 122 for ⁶⁷Zn, in mb (Pyykkö, Mol. Phys. 116, 1328, 2018), the last good to 8%. The cores are frozen, so their polarisation is left out. The atoms described are any H, any hydroxyl's O, the nearest metal to any H on metal and, where electrons are trapped, the nearby metal or pair of metals whose spheres gain most s electrons in r²SCAN. Beside an H, those must also match the metals that hold the electrons in our DFT code. If that leaves no O or no metal, the most changed one is added, which is that within 4 Å whose 1s level the defect moves most, up or down. In, Ga and Zn count as bonded to O within 2.65, 2.35 and 2.5 Å, and to H within 2.45, 2.2 and 2.25, and H to O within 1.3. Against PySCF's r²SCAN with all electrons in 11 small molecules, the gradients at In, Ga and Zn were on average 10 to 12% too small with the usual potentials, and 2 to 4% with semicore ones, which free the next s and p shells. With either they were about 4% too small at O, and 3% too large at H. In four cells of amorphous InGaZnO₄, semicore potentials raised In's by 10%, Ga's by 9% and Zn's by 4%. No value here is corrected for that. In five defects' cells with the usual potentials, a cutoff of 600 eV or four k-points moved an element's in r²SCAN by under 1% on average. No larger cell was tried, and no second code has repeated a film. Against seven measured couplings of Zn, Ga and O in crystalline oxides and hydroxides, r²SCAN's median miss was 20%, which misses our bar of 15%, LAK's 20% and HSE06's 18%. r²SCAN's were 20 to 26% too small at three Ga, 43% at the one Zn, and up to 17% too large at three O. With semicore potentials, which we tried afterwards, its median miss was 18%. We found none at In or H, or in a film."], "members": [{"member": "cell 1, site 108, Ga 55 (4 O and 1 H)", "LAK": 15.5, "HSE06": 15.5}, {"member": "cell 1, site 178, Ga 6 (4 O and 1 H)", "r²SCAN": 24.4, "LAK": 24.5, "HSE06": 25.1}, {"member": "cell 1, site 80, Ga 18 (4 O and 1 H)", "r²SCAN": 19.6, "LAK": 19.6, "HSE06": 20.0}, {"r²SCAN": 16.5, "LAK": 16.5, "HSE06": 16.9}, {"member": "cell 2, site 148, Ga 19 (4 O and 1 H)", "r²SCAN": 14.2, "LAK": 14.2, "HSE06": 14.6}, {"member": "cell 2, site 154, Ga 46 (4 O and 1 H)", "r²SCAN": 16.6, "LAK": 16.6, "HSE06": 17.4}, {"member": "cell 3, site 104, Ga 22 (4 O and 1 H)", "r²SCAN": 13.4, "LAK": 13.5, "HSE06": 13.6}, {"member": "cell 3, site 144, Ga 58 (3 O and 1 H)", "r²SCAN": 24.8, "LAK": 24.8, "HSE06": 25.5}, {"member": "cell 3, site 165, Ga 54 (4 O and 1 H)", "note": "Its form leaves a lasting rearrangement of the film.", "r²SCAN": 27.4, "LAK": 27.7, "HSE06": 27.9}, {"member": "cell 4, site 104, Ga 26 (3 O and 1 H)", "r²SCAN": 6.6, "LAK": 6.7, "HSE06": 7.1}, {"note": "Its form leaves a lasting rearrangement of the film.", "r²SCAN": 30.6, "LAK": 30.4, "HSE06": 31.2}, {"member": "cell 4, site 93, Ga 41 (3 O and 1 H)", "r²SCAN": 27.2, "LAK": 27.1, "HSE06": 28.4}, {"member": "cell 5, site 112, Ga 19 (3 O and 1 H)", "r²SCAN": 22.8, "LAK": 22.5, "HSE06": 23.4}, {"member": "cell 5, site 165, Ga 4 (4 O and 1 H)", "r²SCAN": 15.4, "LAK": 15.7, "HSE06": 15.7}, {"member": "cell 6, site 112, Ga 4 (3 O and 1 H)", "r²SCAN": 33.1, "LAK": 32.9, "HSE06": 33.8}, {"member": "cell 6, site 126, Ga 49 (3 O and 1 H)", "r²SCAN": 11.3, "LAK": 11.4, "HSE06": 11.9}, {"member": "cell 6, site 144, Ga 43 (3 O and 1 H)", "r²SCAN": 17.3, "LAK": 17.4, "HSE06": 18.0}, {"member": "cell 7, site 131, Ga 19 (3 O and 1 H)", "r²SCAN": 41.3, "LAK": 41.4, "HSE06": 41.9}, {"member": "cell 7, site 166, Ga 7 (3 O and 1 H)", "r²SCAN": 19.6, "LAK": 19.7, "HSE06": 20.6}, {"r²SCAN": 10.4, "LAK": 10.4, "HSE06": 11.0}, {"member": "cell 8, site 129, Ga 38 (3 O and 1 H)", "r²SCAN": 16.6, "LAK": 16.6, "HSE06": 16.9}, {"member": "cell 8, site 156, Ga 56 (3 O and 1 H)", "r²SCAN": 26.6, "LAK": 26.5, "HSE06": 27.2}, {"member": "cell 8, site 83, Ga 10 (4 O and 1 H)", "r²SCAN": 15.3, "LAK": 15.3, "HSE06": 16.1}]}, {"quantity": "the size of ²H's C_Q at an H on metal at charge −1 (with two electrons trapped on metals), in MHz", "methods_and_checks": ["Plane-wave PAW DFT in VASP 6.6.1, with the potentials In_d, Ga_d_GW, Zn, O and H, at 450 eV, in a periodic amorphous cell of about 72 metal atoms, made self-consistent at the one k-point (¼, ¼, ¼). Each run begins with a rough one in PBEsol, which in a charged cell gives a BRMIX warning, as it starts from neutral atoms. Every run is a single point at a structure that r²SCAN relaxed in our DFT code, in a cell that a learned potential had quenched. A defect's structure is a minimum from a search about one site. It needn't be the lowest there, nor its charge the stable one. The cell has one defect for about 100 O, and a uniform background cancels any charge. Its O are matched to the perfect film's by the least movement, which also names any vacant site, and a distance from the defect is from the nearest of that site and its H. r²SCAN and LAK are meta-GGAs, and HSE06 is a screened hybrid. A quadrupole coupling, as NMR sees it, is C_Q = eQV_zz/h, where V_zz is the largest principal value in size of the electric field gradient at the nucleus, with the atoms at rest and no spin. η is that tensor's asymmetry, from 0 to 1, and near 1 the sign of C_Q means little. Q is 2.85783 for ²H, −25.58 for ¹⁷O, 772 for ¹¹⁵In, 107 for ⁷¹Ga and 122 for ⁶⁷Zn, in mb (Pyykkö, Mol. Phys. 116, 1328, 2018), the last good to 8%. The cores are frozen, so their polarisation is left out. The atoms described are any H, any hydroxyl's O, the nearest metal to any H on metal and, where electrons are trapped, the nearby metal or pair of metals whose spheres gain most s electrons in r²SCAN. Beside an H, those must also match the metals that hold the electrons in our DFT code. If that leaves no O or no metal, the most changed one is added, which is that within 4 Å whose 1s level the defect moves most, up or down. In, Ga and Zn count as bonded to O within 2.65, 2.35 and 2.5 Å, and to H within 2.45, 2.2 and 2.25, and H to O within 1.3. Against PySCF's r²SCAN with all electrons in 11 small molecules, the gradients at In, Ga and Zn were on average 10 to 12% too small with the usual potentials, and 2 to 4% with semicore ones, which free the next s and p shells. With either they were about 4% too small at O, and 3% too large at H. In four cells of amorphous InGaZnO₄, semicore potentials raised In's by 10%, Ga's by 9% and Zn's by 4%. No value here is corrected for that. In five defects' cells with the usual potentials, a cutoff of 600 eV or four k-points moved an element's in r²SCAN by under 1% on average. No larger cell was tried, and no second code has repeated a film. Against seven measured couplings of Zn, Ga and O in crystalline oxides and hydroxides, r²SCAN's median miss was 20%, which misses our bar of 15%, LAK's 20% and HSE06's 18%. r²SCAN's were 20 to 26% too small at three Ga, 43% at the one Zn, and up to 17% too large at three O. With semicore potentials, which we tried afterwards, its median miss was 18%. We found none at In or H, or in a film."], "members": [{"note": "Its form is of a sort that in HSE06 is almost never as stable as charge +1, except in Ga-rich films with no In.", "r²SCAN": 0.083, "LAK": 0.086}, {"note": "Its form leaves a lasting rearrangement of the film. Its form is of a sort that in HSE06 is almost never as stable as charge +1, except in Ga-rich films with no In.", "r²SCAN": 0.08, "LAK": 0.083, "HSE06": 0.081}, {"note": "Its form is of a sort that in HSE06 is almost never as stable as charge +1, except in Ga-rich films with no In.", "r²SCAN": 0.071, "LAK": 0.074, "HSE06": 0.073}, {"note": "Its form is of a sort that in HSE06 is almost never as stable as charge +1, except in Ga-rich films with no In."}, {"note": "Its form lies over another that a wider search found at its site. Its form is of a sort that in HSE06 is almost never as stable as charge +1, except in Ga-rich films with no In.", "r²SCAN": 0.101, "LAK": 0.105, "HSE06": 0.103}, {"note": "Its form lies over another that a wider search found at its site. Its form is of a sort that in HSE06 is almost never as stable as charge +1, except in Ga-rich films with no In. Its form relaxes to another structure in HSE06.", "r²SCAN": 0.066, "LAK": 0.069, "HSE06": 0.067}, {"note": "Its form lies over another that a wider search found at its site. Its form is of a sort that in HSE06 is almost never as stable as charge +1, except in Ga-rich films with no In.", "r²SCAN": 0.079, "LAK": 0.082, "HSE06": 0.083}, {"note": "Its form is of a sort that in HSE06 is almost never as stable as charge +1, except in Ga-rich films with no In.", "r²SCAN": 0.077, "LAK": 0.08, "HSE06": 0.078}, {"note": "Its form is of a sort that in HSE06 is almost never as stable as charge +1, except in Ga-rich films with no In.", "r²SCAN": 0.075, "LAK": 0.078, "HSE06": 0.076}, {"note": "Its form is of a sort that in HSE06 is almost never as stable as charge +1, except in Ga-rich films with no In.", "r²SCAN": 0.091, "LAK": 0.094, "HSE06": 0.093}, {"note": "Its form is of a sort that in HSE06 is almost never as stable as charge +1, except in Ga-rich films with no In.", "r²SCAN": 0.088, "LAK": 0.092, "HSE06": 0.088}, {"note": "Its form lies over another that a wider search found at its site. Its form is of a sort that in HSE06 is almost never as stable as charge +1, except in Ga-rich films with no In.", "r²SCAN": 0.063, "LAK": 0.066}, {"note": "Its form lies over another that a wider search found at its site. Its form is of a sort that in HSE06 is almost never as stable as charge +1, except in Ga-rich films with no In.", "r²SCAN": 0.057, "LAK": 0.059, "HSE06": 0.06}, {"note": "Its form is of a sort that in HSE06 is almost never as stable as charge +1, except in Ga-rich films with no In.", "r²SCAN": 0.055, "LAK": 0.057, "HSE06": 0.056}, {"note": "Its form lies over another that a wider search found at its site. Its form is of a sort that in HSE06 is almost never as stable as charge +1, except in Ga-rich films with no In.", "r²SCAN": 0.09, "LAK": 0.094, "HSE06": 0.091}, {"note": "Its form lies over another that a wider search found at its site. Its form is of a sort that in HSE06 is almost never as stable as charge +1, except in Ga-rich films with no In.", "HSE06": 0.086}, {"note": "Its form is of a sort that in HSE06 is almost never as stable as charge +1, except in Ga-rich films with no In.", "r²SCAN": 0.078, "LAK": 0.081, "HSE06": 0.078}, {"note": "Its form is of a sort that in HSE06 is almost never as stable as charge +1, except in Ga-rich films with no In.", "LAK": 0.067, "HSE06": 0.068}, {"note": "Its form is of a sort that in HSE06 is almost never as stable as charge +1, except in Ga-rich films with no In.", "r²SCAN": 0.082, "LAK": 0.086, "HSE06": 0.083}, {"note": "Its form is of a sort that in HSE06 is almost never as stable as charge +1, except in Ga-rich films with no In.", "r²SCAN": 0.072, "LAK": 0.075, "HSE06": 0.073}, {"note": "Its form leaves a lasting rearrangement of the film. Its form is of a sort that in HSE06 is almost never as stable as charge +1, except in Ga-rich films with no In.", "r²SCAN": 0.091, "LAK": 0.095, "HSE06": 0.093}, {"note": "Its form is of a sort that in HSE06 is almost never as stable as charge +1, except in Ga-rich films with no In.", "r²SCAN": 0.089, "LAK": 0.092, "HSE06": 0.089}, {"note": "Its form is of a sort that in HSE06 is almost never as stable as charge +1, except in Ga-rich films with no In.", "r²SCAN": 0.057, "LAK": 0.06, "HSE06": 0.058}, {"note": "Its form leaves a lasting rearrangement of the film. Its form is of a sort that in HSE06 is almost never as stable as charge +1, except in Ga-rich films with no In.", "r²SCAN": 0.072, "LAK": 0.075, "HSE06": 0.073}, {"note": "Its form leaves a lasting rearrangement of the film. Its form is of a sort that in HSE06 is almost never as stable as charge +1, except in Ga-rich films with no In.", "r²SCAN": 0.082, "LAK": 0.085, "HSE06": 0.082}, {"note": "Its form is of a sort that in HSE06 is almost never as stable as charge +1, except in Ga-rich films with no In.", "r²SCAN": 0.066, "LAK": 0.068, "HSE06": 0.068}, {"note": "Its form is of a sort that in HSE06 is almost never as stable as charge +1, except in Ga-rich films with no In.", "r²SCAN": 0.079, "LAK": 0.082, "HSE06": 0.08}]}, {"quantity": "the size of ²H's C_Q at an H on metal at charge +1, in MHz", "methods_and_checks": ["Plane-wave PAW DFT in VASP 6.6.1, with the potentials In_d, Ga_d_GW, Zn, O and H, at 450 eV, in a periodic amorphous cell of about 72 metal atoms, made self-consistent at the one k-point (¼, ¼, ¼). Each run begins with a rough one in PBEsol, which in a charged cell gives a BRMIX warning, as it starts from neutral atoms. Every run is a single point at a structure that r²SCAN relaxed in our DFT code, in a cell that a learned potential had quenched. A defect's structure is a minimum from a search about one site. It needn't be the lowest there, nor its charge the stable one. The cell has one defect for about 100 O, and a uniform background cancels any charge. Its O are matched to the perfect film's by the least movement, which also names any vacant site, and a distance from the defect is from the nearest of that site and its H. r²SCAN and LAK are meta-GGAs, and HSE06 is a screened hybrid. A quadrupole coupling, as NMR sees it, is C_Q = eQV_zz/h, where V_zz is the largest principal value in size of the electric field gradient at the nucleus, with the atoms at rest and no spin. η is that tensor's asymmetry, from 0 to 1, and near 1 the sign of C_Q means little. Q is 2.85783 for ²H, −25.58 for ¹⁷O, 772 for ¹¹⁵In, 107 for ⁷¹Ga and 122 for ⁶⁷Zn, in mb (Pyykkö, Mol. Phys. 116, 1328, 2018), the last good to 8%. The cores are frozen, so their polarisation is left out. The atoms described are any H, any hydroxyl's O, the nearest metal to any H on metal and, where electrons are trapped, the nearby metal or pair of metals whose spheres gain most s electrons in r²SCAN. Beside an H, those must also match the metals that hold the electrons in our DFT code. If that leaves no O or no metal, the most changed one is added, which is that within 4 Å whose 1s level the defect moves most, up or down. In, Ga and Zn count as bonded to O within 2.65, 2.35 and 2.5 Å, and to H within 2.45, 2.2 and 2.25, and H to O within 1.3. Against PySCF's r²SCAN with all electrons in 11 small molecules, the gradients at In, Ga and Zn were on average 10 to 12% too small with the usual potentials, and 2 to 4% with semicore ones, which free the next s and p shells. With either they were about 4% too small at O, and 3% too large at H. In four cells of amorphous InGaZnO₄, semicore potentials raised In's by 10%, Ga's by 9% and Zn's by 4%. No value here is corrected for that. In five defects' cells with the usual potentials, a cutoff of 600 eV or four k-points moved an element's in r²SCAN by under 1% on average. No larger cell was tried, and no second code has repeated a film. Against seven measured couplings of Zn, Ga and O in crystalline oxides and hydroxides, r²SCAN's median miss was 20%, which misses our bar of 15%, LAK's 20% and HSE06's 18%. r²SCAN's were 20 to 26% too small at three Ga, 43% at the one Zn, and up to 17% too large at three O. With semicore potentials, which we tried afterwards, its median miss was 18%. We found none at In or H, or in a film."], "members": [{"r²SCAN": 0.081}, {"r²SCAN": 0.05, "LAK": 0.053, "HSE06": 0.051}, {"r²SCAN": 0.066, "LAK": 0.069, "HSE06": 0.067}, {"r²SCAN": 0.079, "LAK": 0.082, "HSE06": 0.08}, {"r²SCAN": 0.063}, {"r²SCAN": 0.076, "LAK": 0.079, "HSE06": 0.08}, {"r²SCAN": 0.068, "LAK": 0.071, "HSE06": 0.07}, {"r²SCAN": 0.081, "LAK": 0.085, "HSE06": 0.083}, {"note": "Its form leaves a lasting rearrangement of the film.", "r²SCAN": 0.07, "LAK": 0.073, "HSE06": 0.072}, {"r²SCAN": 0.083, "LAK": 0.085, "HSE06": 0.085}, {"note": "Its form leaves a lasting rearrangement of the film.", "r²SCAN": 0.079, "LAK": 0.083, "HSE06": 0.079}, {"r²SCAN": 0.085, "LAK": 0.088, "HSE06": 0.086}, {"r²SCAN": 0.08, "HSE06": 0.081}, {"r²SCAN": 0.056, "LAK": 0.059, "HSE06": 0.058}, {"r²SCAN": 0.078, "LAK": 0.082, "HSE06": 0.079}, {"r²SCAN": 0.094, "LAK": 0.098, "HSE06": 0.096}, {"r²SCAN": 0.071, "LAK": 0.074, "HSE06": 0.073}, {"r²SCAN": 0.092, "LAK": 0.096, "HSE06": 0.092}, {"r²SCAN": 0.075, "LAK": 0.078, "HSE06": 0.078}, {"LAK": 0.068, "HSE06": 0.068}, {"r²SCAN": 0.069, "LAK": 0.072, "HSE06": 0.07}, {"r²SCAN": 0.07, "LAK": 0.073, "HSE06": 0.071}, {"LAK": 0.068, "HSE06": 0.068}]}, {"quantity": "the size of ¹⁷O's C_Q at the most changed O within 4 Å at charge −1 (with two electrons trapped on metals), in MHz", "methods_and_checks": ["Plane-wave PAW DFT in VASP 6.6.1, with the potentials In_d, Ga_d_GW, Zn, O and H, at 450 eV, in a periodic amorphous cell of about 72 metal atoms, made self-consistent at the one k-point (¼, ¼, ¼). Each run begins with a rough one in PBEsol, which in a charged cell gives a BRMIX warning, as it starts from neutral atoms. Every run is a single point at a structure that r²SCAN relaxed in our DFT code, in a cell that a learned potential had quenched. A defect's structure is a minimum from a search about one site. It needn't be the lowest there, nor its charge the stable one. The cell has one defect for about 100 O, and a uniform background cancels any charge. Its O are matched to the perfect film's by the least movement, which also names any vacant site, and a distance from the defect is from the nearest of that site and its H. r²SCAN and LAK are meta-GGAs, and HSE06 is a screened hybrid. A quadrupole coupling, as NMR sees it, is C_Q = eQV_zz/h, where V_zz is the largest principal value in size of the electric field gradient at the nucleus, with the atoms at rest and no spin. η is that tensor's asymmetry, from 0 to 1, and near 1 the sign of C_Q means little. Q is 2.85783 for ²H, −25.58 for ¹⁷O, 772 for ¹¹⁵In, 107 for ⁷¹Ga and 122 for ⁶⁷Zn, in mb (Pyykkö, Mol. Phys. 116, 1328, 2018), the last good to 8%. The cores are frozen, so their polarisation is left out. The atoms described are any H, any hydroxyl's O, the nearest metal to any H on metal and, where electrons are trapped, the nearby metal or pair of metals whose spheres gain most s electrons in r²SCAN. Beside an H, those must also match the metals that hold the electrons in our DFT code. If that leaves no O or no metal, the most changed one is added, which is that within 4 Å whose 1s level the defect moves most, up or down. In, Ga and Zn count as bonded to O within 2.65, 2.35 and 2.5 Å, and to H within 2.45, 2.2 and 2.25, and H to O within 1.3. Against PySCF's r²SCAN with all electrons in 11 small molecules, the gradients at In, Ga and Zn were on average 10 to 12% too small with the usual potentials, and 2 to 4% with semicore ones, which free the next s and p shells. With either they were about 4% too small at O, and 3% too large at H. In four cells of amorphous InGaZnO₄, semicore potentials raised In's by 10%, Ga's by 9% and Zn's by 4%. No value here is corrected for that. In five defects' cells with the usual potentials, a cutoff of 600 eV or four k-points moved an element's in r²SCAN by under 1% on average. No larger cell was tried, and no second code has repeated a film. Against seven measured couplings of Zn, Ga and O in crystalline oxides and hydroxides, r²SCAN's median miss was 20%, which misses our bar of 15%, LAK's 20% and HSE06's 18%. r²SCAN's were 20 to 26% too small at three Ga, 43% at the one Zn, and up to 17% too large at three O. With semicore potentials, which we tried afterwards, its median miss was 18%. We found none at In or H, or in a film."], "members": [{"member": "cell 1, site 108, O 160 (Ga2)", "note": "Its form is of a sort that in HSE06 is almost never as stable as charge +1, except in Ga-rich films with no In.", "r²SCAN": 5.29, "LAK": 4.94, "HSE06": 5.46}, {"member": "cell 1, site 178, O 177 (Ga2)", "note": "Its form leaves a lasting rearrangement of the film. Its form is of a sort that in HSE06 is almost never as stable as charge +1, except in Ga-rich films with no In.", "r²SCAN": 5.42, "LAK": 5.09, "HSE06": 5.61}, {"member": "cell 1, site 80, O 163 (Ga3)", "note": "Its form is of a sort that in HSE06 is almost never as stable as charge +1, except in Ga-rich films with no In.", "r²SCAN": 5.01, "LAK": 4.77, "HSE06": 5.14}, {"note": "Its form is of a sort that in HSE06 is almost never as stable as charge +1, except in Ga-rich films with no In."}, {"member": "cell 2, site 148, O 105 (Ga3)", "note": "Its form lies over another that a wider search found at its site. Its form is of a sort that in HSE06 is almost never as stable as charge +1, except in Ga-rich films with no In.", "r²SCAN": 2.99, "LAK": 2.8, "HSE06": 3.1}, {"member": "cell 2, site 148, from a later search, O 144 (Ga3)", "note": "Its form lies over another that a wider search found at its site. Its form is of a sort that in HSE06 is almost never as stable as charge +1, except in Ga-rich films with no In. Its form relaxes to another structure in HSE06.", "r²SCAN": 5.84, "LAK": 5.46, "HSE06": 6.05}, {"member": "cell 2, site 154, O 155 (Ga3)", "note": "Its form lies over another that a wider search found at its site. Its form is of a sort that in HSE06 is almost never as stable as charge +1, except in Ga-rich films with no In.", "r²SCAN": 4.89, "LAK": 4.56, "HSE06": 5.07}, {"member": "cell 3, site 104, O 171 (Ga3)", "note": "Its form is of a sort that in HSE06 is almost never as stable as charge +1, except in Ga-rich films with no In.", "r²SCAN": 5.43, "LAK": 5.21, "HSE06": 5.55}, {"member": "cell 3, site 144, O 153 (Ga3)", "note": "Its form is of a sort that in HSE06 is almost never as stable as charge +1, except in Ga-rich films with no In.", "r²SCAN": 4.77, "LAK": 4.57, "HSE06": 4.89}, {"member": "cell 3, site 165, O 167 (Ga3)", "note": "Its form is of a sort that in HSE06 is almost never as stable as charge +1, except in Ga-rich films with no In.", "r²SCAN": 4.41, "LAK": 4.03, "HSE06": 4.62}, {"member": "cell 4, site 104, O 83 (Ga3)", "note": "Its form is of a sort that in HSE06 is almost never as stable as charge +1, except in Ga-rich films with no In.", "r²SCAN": 5.66, "HSE06": 5.8}, {"note": "Its form lies over another that a wider search found at its site. Its form is of a sort that in HSE06 is almost never as stable as charge +1, except in Ga-rich films with no In.", "r²SCAN": 6.3, "LAK": 5.98, "HSE06": 6.48}, {"member": "cell 4, site 93, O 131 (Ga3)", "note": "Its form lies over another that a wider search found at its site. Its form is of a sort that in HSE06 is almost never as stable as charge +1, except in Ga-rich films with no In.", "r²SCAN": 7.38, "LAK": 7.04, "HSE06": 7.52}, {"member": "cell 4, site 93, from a later search, O 110 (Ga3)", "note": "Its form is of a sort that in HSE06 is almost never as stable as charge +1, except in Ga-rich films with no In.", "r²SCAN": 5.73, "LAK": 5.3, "HSE06": 5.94}, {"member": "cell 5, site 112, O 178 (Ga2)", "note": "Its form lies over another that a wider search found at its site. Its form is of a sort that in HSE06 is almost never as stable as charge +1, except in Ga-rich films with no In.", "r²SCAN": 5.05, "LAK": 4.7, "HSE06": 5.3}, {"note": "Its form lies over another that a wider search found at its site. Its form is of a sort that in HSE06 is almost never as stable as charge +1, except in Ga-rich films with no In.", "r²SCAN": 5.08, "LAK": 4.74, "HSE06": 5.24}, {"note": "Its form is of a sort that in HSE06 is almost never as stable as charge +1, except in Ga-rich films with no In.", "r²SCAN": 6.41, "LAK": 6.07, "HSE06": 6.59}, {"member": "cell 5, site 165, O 130 (Ga3)", "note": "Its form is of a sort that in HSE06 is almost never as stable as charge +1, except in Ga-rich films with no In.", "r²SCAN": 5.92, "LAK": 5.49, "HSE06": 6.13}, {"member": "cell 6, site 112, O 161 (Ga4)", "note": "Its form is of a sort that in HSE06 is almost never as stable as charge +1, except in Ga-rich films with no In.", "r²SCAN": 2.84, "LAK": 2.76, "HSE06": 2.86}, {"member": "cell 6, site 126, O 151 (Ga2)", "note": "Its form is of a sort that in HSE06 is almost never as stable as charge +1, except in Ga-rich films with no In.", "r²SCAN": 4.61, "LAK": 4.33, "HSE06": 4.72}, {"member": "cell 6, site 144, O 90 (Ga3)", "note": "Its form leaves a lasting rearrangement of the film. Its form is of a sort that in HSE06 is almost never as stable as charge +1, except in Ga-rich films with no In.", "LAK": 5.3, "HSE06": 5.86}, {"member": "cell 7, site 131, O 122 (Ga3)", "note": "Its form is of a sort that in HSE06 is almost never as stable as charge +1, except in Ga-rich films with no In.", "r²SCAN": 4.75, "LAK": 4.47, "HSE06": 4.9}, {"member": "cell 7, site 166, O 102 (Ga3)", "note": "Its form is of a sort that in HSE06 is almost never as stable as charge +1, except in Ga-rich films with no In.", "r²SCAN": 5.65, "LAK": 5.33, "HSE06": 5.75}, {"note": "Its form leaves a lasting rearrangement of the film. Its form is of a sort that in HSE06 is almost never as stable as charge +1, except in Ga-rich films with no In.", "r²SCAN": 4.23, "LAK": 4.04, "HSE06": 4.36}, {"member": "cell 8, site 129, O 79 (Ga3)", "note": "Its form leaves a lasting rearrangement of the film. Its form is of a sort that in HSE06 is almost never as stable as charge +1, except in Ga-rich films with no In.", "r²SCAN": 4.14, "LAK": 4.01, "HSE06": 4.21}, {"member": "cell 8, site 156, O 91 (Ga3)", "note": "Its form is of a sort that in HSE06 is almost never as stable as charge +1, except in Ga-rich films with no In.", "r²SCAN": 5.34, "LAK": 5.1, "HSE06": 5.45}, {"member": "cell 8, site 83, O 81 (Ga3)", "note": "Its form is of a sort that in HSE06 is almost never as stable as charge +1, except in Ga-rich films with no In.", "r²SCAN": 5.01, "LAK": 4.74, "HSE06": 5.18}]}, {"quantity": "the size of ¹⁷O's C_Q at the most changed O within 4 Å at charge +1, in MHz", "methods_and_checks": ["Plane-wave PAW DFT in VASP 6.6.1, with the potentials In_d, Ga_d_GW, Zn, O and H, at 450 eV, in a periodic amorphous cell of about 72 metal atoms, made self-consistent at the one k-point (¼, ¼, ¼). Each run begins with a rough one in PBEsol, which in a charged cell gives a BRMIX warning, as it starts from neutral atoms. Every run is a single point at a structure that r²SCAN relaxed in our DFT code, in a cell that a learned potential had quenched. A defect's structure is a minimum from a search about one site. It needn't be the lowest there, nor its charge the stable one. The cell has one defect for about 100 O, and a uniform background cancels any charge. Its O are matched to the perfect film's by the least movement, which also names any vacant site, and a distance from the defect is from the nearest of that site and its H. r²SCAN and LAK are meta-GGAs, and HSE06 is a screened hybrid. A quadrupole coupling, as NMR sees it, is C_Q = eQV_zz/h, where V_zz is the largest principal value in size of the electric field gradient at the nucleus, with the atoms at rest and no spin. η is that tensor's asymmetry, from 0 to 1, and near 1 the sign of C_Q means little. Q is 2.85783 for ²H, −25.58 for ¹⁷O, 772 for ¹¹⁵In, 107 for ⁷¹Ga and 122 for ⁶⁷Zn, in mb (Pyykkö, Mol. Phys. 116, 1328, 2018), the last good to 8%. The cores are frozen, so their polarisation is left out. The atoms described are any H, any hydroxyl's O, the nearest metal to any H on metal and, where electrons are trapped, the nearby metal or pair of metals whose spheres gain most s electrons in r²SCAN. Beside an H, those must also match the metals that hold the electrons in our DFT code. If that leaves no O or no metal, the most changed one is added, which is that within 4 Å whose 1s level the defect moves most, up or down. In, Ga and Zn count as bonded to O within 2.65, 2.35 and 2.5 Å, and to H within 2.45, 2.2 and 2.25, and H to O within 1.3. Against PySCF's r²SCAN with all electrons in 11 small molecules, the gradients at In, Ga and Zn were on average 10 to 12% too small with the usual potentials, and 2 to 4% with semicore ones, which free the next s and p shells. With either they were about 4% too small at O, and 3% too large at H. In four cells of amorphous InGaZnO₄, semicore potentials raised In's by 10%, Ga's by 9% and Zn's by 4%. No value here is corrected for that. In five defects' cells with the usual potentials, a cutoff of 600 eV or four k-points moved an element's in r²SCAN by under 1% on average. No larger cell was tried, and no second code has repeated a film. Against seven measured couplings of Zn, Ga and O in crystalline oxides and hydroxides, r²SCAN's median miss was 20%, which misses our bar of 15%, LAK's 20% and HSE06's 18%. r²SCAN's were 20 to 26% too small at three Ga, 43% at the one Zn, and up to 17% too large at three O. With semicore potentials, which we tried afterwards, its median miss was 18%. We found none at In or H, or in a film."], "members": [{"member": "cell 1, site 108, O 98 (Ga3)", "r²SCAN": 6.16, "LAK": 5.67, "HSE06": 6.41}, {"member": "cell 1, site 178, O 177 (Ga3)", "LAK": 5.32, "HSE06": 5.81}, {"member": "cell 1, site 80, O 101 (Ga3)", "r²SCAN": 5.8, "LAK": 5.5, "HSE06": 5.93}, {"r²SCAN": 6.53, "LAK": 6.2, "HSE06": 6.69}, {"member": "cell 2, site 148, O 150 (Ga3)", "r²SCAN": 6.88, "LAK": 6.57, "HSE06": 6.99}, {"member": "cell 2, site 154, O 155 (Ga3)", "r²SCAN": 4.87, "LAK": 4.54, "HSE06": 5.05}, {"member": "cell 3, site 104, O 171 (Ga3)", "r²SCAN": 4.26, "LAK": 4.08, "HSE06": 4.37}, {"member": "cell 3, site 144, O 123 (Ga3)", "r²SCAN": 5.15, "LAK": 4.82, "HSE06": 5.34}, {"member": "cell 3, site 165, O 93 (Ga3)", "note": "Its form leaves a lasting rearrangement of the film.", "r²SCAN": 4.36, "LAK": 4.2, "HSE06": 4.46}, {"member": "cell 4, site 104, O 156 (Ga3)", "r²SCAN": 6.36, "LAK": 6.01, "HSE06": 6.52}, {"note": "Its form leaves a lasting rearrangement of the film.", "r²SCAN": 6.25, "LAK": 5.93, "HSE06": 6.42}, {"member": "cell 4, site 93, O 131 (Ga3)", "r²SCAN": 7.37, "LAK": 7.01, "HSE06": 7.54}, {"member": "cell 5, site 112, O 168 (Ga4)", "r²SCAN": 4.8, "LAK": 4.63, "HSE06": 4.91}, {"member": "cell 5, site 165, O 130 (Ga3)", "r²SCAN": 6.19, "LAK": 5.77, "HSE06": 6.39}, {"member": "cell 6, site 112, O 84 (Ga3)", "r²SCAN": 5.57, "LAK": 5.24, "HSE06": 5.75}, {"member": "cell 6, site 126, O 118 (Ga3)", "r²SCAN": 5.14, "LAK": 4.78, "HSE06": 5.36}, {"member": "cell 6, site 144, O 147 (Ga3)", "r²SCAN": 6.48, "LAK": 6.11, "HSE06": 6.66}, {"member": "cell 7, site 131, O 159 (Ga3)", "r²SCAN": 2.5, "LAK": 2.31, "HSE06": 2.66}, {"r²SCAN": 5.04, "LAK": 4.86, "HSE06": 5.13}, {"r²SCAN": 5.32, "LAK": 4.94, "HSE06": 5.52}, {"member": "cell 8, site 129, O 79 (Ga3)", "r²SCAN": 7.09, "LAK": 6.65, "HSE06": 7.29}, {"member": "cell 8, site 156, O 170 (Ga3)", "r²SCAN": 6.2, "LAK": 5.86, "HSE06": 6.37}, {"member": "cell 8, site 83, O 159 (Ga3)", "r²SCAN": 6.25, "LAK": 5.82, "HSE06": 6.46}]}]}